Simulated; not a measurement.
{"material": "amorphous SiO₂/largely crystalline HfO₂ with an oxide layer of 75% Gd and 25% In", "family": "dipole layers between amorphous silica and largely crystalline hafnia", "design": {"dopant": "Gd", "codopant": "In", "share": 25}, "added_cations_1e14_per_cm2": {"Gd": 5.44, "In": 1.81}, "method": "Learned potentials made this structure. NEP89 quenched the two films, and PET-MAD relaxed them, and then, with every mass set to 25 u, melted the middle of the stack at 5000 K, held it at 3200 K for 4.5 ps, cooled it to 1400 K in 9 ps and then to 100 K, and relaxed it. r²SCAN in VASP at 420 eV (PAW, Γ point, dipole correction) then relaxed it for up to 12 steps, towards 0.12 eV/Å. Atoms tagged 0 stayed where the potentials put them, and those tagged 2 moved as one body. A threshold shift is the vacuum step of a blank, which is the same stack with a layer of HfO₂, less this stack's. The learned potential is poor for open 4f shells, so it melted Y in place of Gd, and only the DFT relaxation tells the two apart. There Gd is trivalent, with its 4f electrons held in the core, so their levels are left out of the gap. Our DFT code has no PAW file of Eu, Gd or Yb with 4f in the core, so VASP calculated these cells. The undoped ones are our DFT code's.", "check_against_measurements": "This method missed its check: for six elements, differences between mean shifts were 0.32 V off, where 0.25 was allowed and predicting no change gives 0.44. That supports a large change's direction, and not its size. The other quantities are unchecked. Measured with Gd alone, in other stacks: about −0.35 V from a cap of unknown dose, though +0.11 V without the gate's silicon overlayer (Caraveo-Frescas et al., Applied Physics Letters, 2012). No measured shift was compared for In.", "limits": "There is no silicon channel, gate metal or fixed charge, and the layer was put at the interface by hand. The potentials have no explicit long-range electrostatics. PET-MAD's energies favour large dipoles more than r²SCAN's do, so it probably exaggerates differences between layers. The slab's free faces can set its gap. The melt's height is fixed by an assumed volume for each oxide, which the added thickness mostly repeats.", "note": "This is one small glass. Its step scatters from glass to glass by 0.6 to 1.2 V, depending on the layer, so only the mean of many is a prediction. A state's shares are of its weight inside VASP's PAW spheres, and another division would give other shares.", "zero_of_the_shifts": "The blank only adds HfO₂ to HfO₂, which should shift nothing, yet its vacuum step lies 0.26 ± 0.05 V from that of the stack with no layer, for an unknown cause. So the zero of these shifts is unsure by about that much, and those from the blank were mostly more negative than the measured ones.", "threshold_shift_of_all_cells_V": {"mean": -0.324, "standard_error": 0.075, "cells": 127, "mean_from_the_stack_with_no_layer": -0.064}, "r2SCAN": {"vacuum_step_hafnia_less_silica_eV": -1.698, "slab_gap_eV": 2.833, "highest_filled_state_shares": {"O": 0.94, "Si": 0.01, "Hf": 0.0, "Gd": 0.05, "In": 0.0}, "lowest_empty_state_shares": {"O": 0.35, "Si": 0.0, "Hf": 0.12, "Gd": 0.1, "In": 0.42}, "threshold_shift_V": 0.931, "largest_force_left_eV_per_angstrom": 0.494, "dopants": {"Gd": {"effective_coordination_number": 5.24, "oxygen_bond_angstrom": 2.287, "share_of_its_oxygens_on_Si": 0.68, "share_of_its_oxygens_on_Hf": 0.32}, "In": {"effective_coordination_number": 4.83, "oxygen_bond_angstrom": 2.176, "share_of_its_oxygens_on_Si": 0.27, "share_of_its_oxygens_on_Hf": 0.55}}, "Si_O_Si_bridges": 40, "oxygens_on_one_Si": 16, "O_O_bonds": 0}, "structure_from_the_learned_potentials": {"cell_angstrom": [10.5, 10.5, 29.0], "elements": "O Si Si O O Si Si O O Si O O O O O O Si Si O O O O O Si O O O O O Si O O Si Si Si O O O O O Si O Si O O Si O Si O O O O O O Si Si Si O Si O Si O O O O O Si Si Si O O O O O Hf O O O O O Hf O Hf O Hf O O O O Hf O O O O O Hf O Hf Hf O Hf O O Hf Hf O O O O Hf O O Hf O O Hf Hf O Hf Hf O Hf Hf O O O Hf O O O O Hf O Hf O O Hf Hf O O O O O O O O Gd Gd In Gd O O O O O O Gd O O Gd In O Gd O", "tags": "10001001011011011111001100001111101001110010110010011001110010110010011122221221212122121122222112222121121211221221121211111121211221122211111111111111111111111111", "positions_angstrom": [[0.892, 2.594, 10.78], [0.858, 0.258, 6.477], [0.683, 7.931, 6.129], [0.767, 7.976, 7.759], [9.663, 7.003, 14.34], [5.648, 7.048, 6.384], [1.409, 3.101, 6.542], [2.175, 6.231, 15.457], [6.904, 7.275, 5.331], [9.551, 8.213, 15.423], [10.432, 0.066, 12.852], [8.52, 2.298, 8.004], [8.692, 7.581, 16.707], [4.191, 9.834, 10.104], [2.857, 6.079, 7.849], [2.632, 0.328, 12.144], [3.41, 6.415, 16.411], [2.87, 0.12, 10.525], [9.25, 6.572, 11.214], [1.74, 9.525, 10.175], [10.346, 3.455, 6.284], [1.143, 9.414, 5.595], [3.228, 3.211, 14.604], [8.891, 10.101, 13.187], [4.306, 6.373, 5.728], [8.108, 4.556, 6.783], [7.948, 8.412, 7.416], [8.141, 2.042, 5.531], [5.891, 0.069, 11.863], [8.02, 2.908, 9.552], [0.734, 4.889, 12.04], [3.464, 6.662, 10.357], [4.498, 6.524, 11.633], [8.178, 8.204, 5.795], [5.585, 9.421, 10.752], [1.36, 10.481, 8.0], [1.685, 6.778, 5.601], [3.016, 1.58, 9.866], [6.569, 9.333, 9.466], [1.557, 8.467, 13.064], [8.206, 0.493, 6.085], [6.148, 6.028, 7.532], [6.763, 1.442, 12.129], [6.993, 0.261, 7.18], [4.617, 5.304, 16.279], [1.456, 10.034, 13.093], [1.627, 2.932, 8.129], [8.802, 3.104, 6.608], [10.04, 8.51, 9.61], [5.395, 8.51, 7.113], [6.852, 3.969, 9.034], [9.166, 3.655, 10.432], [2.76, 4.293, 9.889], [9.749, 0.4, 6.599], [2.838, 5.842, 6.255], [2.038, 2.865, 9.686], [9.788, 6.844, 9.746], [5.714, 2.383, 12.951], [6.639, 9.308, 7.848], [1.596, 1.596, 5.909], [10.377, 3.609, 11.622], [2.412, 4.269, 5.969], [8.165, 9.068, 12.258], [7.311, 1.887, 10.64], [9.667, 7.594, 5.606], [8.064, 9.692, 5.09], [2.414, 5.813, 9.416], [0.899, 9.18, 8.85], [7.376, 5.182, 8.1], [0.827, 6.165, 9.563], [3.348, 4.787, 20.022], [3.67, 6.237, 12.989], [4.624, 6.544, 22.098], [4.294, 8.293, 23.909], [3.145, 10.044, 23.484], [7.102, 4.794, 23.863], [6.028, 4.74, 20.22], [9.547, 8.296, 23.907], [7.145, 10.047, 21.904], [3.074, 6.117, 18.02], [0.481, 1.294, 22.377], [3.524, 10.02, 18.289], [5.738, 4.793, 22.385], [0.964, 10.054, 18.248], [3.148, 3.043, 23.481], [1.85, 4.799, 23.86], [3.462, 3.088, 18.039], [7.151, 6.538, 21.902], [2.095, 0.148, 14.474], [7.444, 10.094, 19.714], [4.621, 3.044, 22.09], [4.62, 10.046, 22.099], [9.872, 6.547, 22.094], [1.849, 1.294, 23.85], [9.546, 4.799, 23.91], [2.185, 10.013, 19.851], [0.744, 8.336, 20.182], [8.401, 6.544, 23.487], [5.736, 1.296, 22.388], [9.544, 1.29, 23.905], [8.399, 3.045, 23.492], [3.332, 1.343, 19.92], [1.896, 3.048, 21.897], [2.216, 3.095, 19.833], [4.732, 4.737, 18.455], [7.151, 3.044, 21.905], [5.97, 3.03, 18.231], [9.872, 3.048, 22.101], [0.784, 1.296, 20.186], [10.08, 1.307, 18.455], [9.865, 10.044, 22.088], [7.105, 8.294, 23.855], [10.056, 4.624, 18.223], [1.896, 10.041, 21.896], [1.9, 6.543, 21.897], [7.386, 2.989, 19.701], [7.217, 6.559, 19.844], [4.29, 1.298, 23.909], [4.8, 8.397, 18.518], [3.148, 6.543, 23.485], [5.836, 6.579, 18.363], [4.685, 1.308, 18.367], [1.949, 6.473, 19.756], [5.426, 7.984, 11.526], [9.77, 4.581, 16.256], [8.933, 9.576, 14.758], [0.486, 4.798, 22.382], [3.272, 8.132, 19.846], [1.852, 8.296, 23.854], [0.388, 8.618, 16.262], [0.75, 4.746, 20.232], [8.399, 10.043, 23.486], [7.102, 1.298, 23.864], [10.04, 8.424, 18.275], [8.895, 10.175, 18.158], [4.292, 4.79, 23.904], [0.485, 8.297, 22.379], [5.734, 8.295, 22.385], [6.02, 10.06, 18.233], [8.472, 8.134, 19.595], [8.819, 2.882, 18.171], [6.031, 1.297, 20.151], [6.009, 8.368, 20.26], [0.956, 3.141, 18.236], [9.803, 3.033, 13.022], [7.316, 3.856, 14.983], [7.533, 7.03, 12.3], [3.947, 1.364, 13.996], [2.17, 2.638, 16.304], [2.324, 9.698, 16.397], [8.559, 1.291, 20.036], [0.289, 1.628, 16.349], [8.45, 5.028, 19.41], [8.597, 6.116, 8.778], [6.743, 6.423, 14.242], [5.767, 5.524, 11.787], [5.37, 4.7, 14.026], [3.836, 1.066, 16.315], [3.897, 8.01, 16.581], [1.39, 6.367, 13.412], [8.199, 5.727, 15.473], [7.969, 1.01, 13.216], [9.122, 2.652, 14.938], [0.392, 6.523, 18.359]]}, "structure_after_r2SCAN": {"cell_angstrom": [10.5, 10.5, 29.0], "elements": "O Si Si O O Si Si O O Si O O O O O O Si Si O O O O O Si O O O O O Si O O Si Si Si O O O O O Si O Si O O Si O Si O O O O O O Si Si Si O Si O Si O O O O O Si Si Si O O O O O Hf O O O O O Hf O Hf O Hf O O O O Hf O O O O O Hf O Hf Hf O Hf O O Hf Hf O O O O Hf O O Hf O O Hf Hf O Hf Hf O Hf Hf O O O Hf O O O O Hf O Hf O O Hf Hf O O O O O O O O Gd Gd In Gd O O O O O O Gd O O Gd In O Gd O", "tags": "10001001011011011111001100001111101001110010110010011001110010110010011122221221212122121122222112222121121211221221121211111121211221122211111111111111111111111111", "positions_angstrom": [[0.88, 2.449, 10.694], [0.858, 0.258, 6.477], [0.683, 7.931, 6.129], [0.767, 7.976, 7.759], [9.411, 6.959, 13.936], [5.648, 7.048, 6.384], [1.409, 3.101, 6.542], [1.896, 5.985, 15.123], [6.904, 7.275, 5.331], [9.35, 8.105, 15.076], [10.353, -0.052, 12.505], [8.52, 2.298, 8.004], [8.48, 7.469, 16.34], [4.202, 9.819, 9.933], [2.857, 6.079, 7.849], [2.64, 0.273, 12.02], [3.228, 6.179, 15.952], [2.901, 0.102, 10.401], [9.466, 6.595, 11.274], [1.755, 9.492, 10.16], [10.346, 3.455, 6.284], [1.143, 9.414, 5.595], [3.232, 3.078, 14.214], [8.794, 10.056, 12.889], [4.306, 6.373, 5.728], [8.108, 4.556, 6.783], [7.948, 8.412, 7.416], [8.141, 2.042, 5.531], [5.729, 0.133, 11.788], [8.013, 2.885, 9.49], [0.798, 4.722, 11.905], [3.322, 6.755, 10.286], [4.392, 6.595, 11.516], [8.178, 8.204, 5.795], [5.559, 9.429, 10.69], [1.36, 10.481, 8.0], [1.685, 6.778, 5.601], [3.08, 1.585, 9.81], [6.6, 9.322, 9.461], [1.623, 8.681, 13.412], [8.206, 0.493, 6.085], [6.148, 6.028, 7.532], [6.724, 1.45, 11.936], [6.993, 0.261, 7.18], [4.437, 5.083, 15.838], [1.372, 10.188, 12.977], [1.627, 2.932, 8.129], [8.802, 3.104, 6.608], [10.044, 8.51, 9.602], [5.395, 8.51, 7.113], [6.852, 3.969, 9.034], [9.15, 3.6, 10.399], [2.748, 4.291, 9.899], [9.749, 0.4, 6.599], [2.838, 5.842, 6.255], [2.06, 2.848, 9.665], [9.809, 6.841, 9.737], [5.743, 2.49, 12.671], [6.639, 9.308, 7.848], [1.596, 1.596, 5.909], [10.381, 3.475, 11.541], [2.412, 4.269, 5.969], [8.0, 9.083, 11.942], [7.3, 1.778, 10.459], [9.667, 7.594, 5.606], [8.064, 9.692, 5.09], [2.37, 5.793, 9.374], [0.899, 9.18, 8.85], [7.376, 5.182, 8.1], [0.776, 6.094, 9.46], [3.233, 4.536, 19.506], [3.555, 6.315, 12.858], [4.517, 6.32, 21.554], [4.187, 8.069, 23.365], [3.038, 9.819, 22.939], [6.996, 4.57, 23.318], [5.9, 4.528, 19.693], [9.44, 8.072, 23.362], [7.038, 9.823, 21.359], [2.946, 5.89, 17.562], [0.375, 1.07, 21.832], [3.417, 9.78, 17.74], [5.631, 4.569, 21.84], [0.86, 9.855, 17.759], [3.041, 2.819, 22.936], [1.744, 4.575, 23.315], [3.338, 2.837, 17.497], [7.044, 6.314, 21.357], [1.884, 0.539, 14.272], [7.32, 9.879, 19.201], [4.514, 2.82, 21.546], [4.513, 9.822, 21.554], [9.766, 6.323, 21.549], [1.742, 1.07, 23.305], [9.439, 4.575, 23.365], [2.106, 9.801, 19.316], [0.638, 8.131, 19.682], [8.294, 6.32, 22.942], [5.63, 1.072, 21.844], [9.437, 1.065, 23.36], [8.293, 2.821, 22.947], [3.22, 1.104, 19.368], [1.789, 2.824, 21.352], [2.119, 2.85, 19.306], [4.599, 4.491, 17.936], [7.045, 2.82, 21.361], [5.85, 2.803, 17.73], [9.765, 2.824, 21.557], [0.679, 1.094, 19.68], [9.964, 1.09, 17.981], [9.759, 9.82, 21.544], [6.998, 8.069, 23.311], [9.952, 4.427, 17.801], [1.789, 9.817, 21.352], [1.794, 6.319, 21.352], [7.259, 2.776, 19.175], [7.072, 6.347, 19.316], [4.184, 1.074, 23.365], [4.682, 8.177, 17.983], [3.041, 6.319, 22.94], [5.71, 6.347, 17.829], [4.59, 1.065, 17.814], [1.844, 6.249, 19.249], [5.313, 8.035, 11.486], [9.625, 4.5, 15.862], [8.832, 9.522, 14.445], [0.38, 4.574, 21.838], [3.144, 7.913, 19.299], [1.746, 8.072, 23.309], [0.22, 8.38, 15.896], [0.64, 4.525, 19.724], [8.293, 9.819, 22.941], [6.995, 1.074, 23.32], [9.94, 8.223, 17.884], [8.794, 9.95, 17.715], [4.186, 4.565, 23.36], [0.379, 8.073, 21.834], [5.627, 8.071, 21.84], [5.922, 9.81, 17.72], [8.339, 7.913, 19.136], [8.704, 2.684, 17.674], [5.922, 1.064, 19.628], [5.866, 8.13, 19.73], [0.845, 2.951, 17.75], [9.786, 2.899, 12.914], [7.092, 3.802, 14.752], [7.478, 6.968, 12.063], [4.093, 1.238, 13.685], [1.982, 2.422, 15.737], [2.18, 9.422, 15.801], [8.422, 1.089, 19.52], [0.058, 1.444, 15.982], [8.311, 4.823, 18.914], [8.539, 6.131, 8.864], [6.586, 6.398, 13.964], [5.625, 5.549, 11.506], [5.208, 4.598, 13.686], [3.975, 0.812, 15.84], [3.763, 7.747, 16.081], [1.175, 6.425, 13.116], [7.971, 5.639, 15.231], [7.904, 0.97, 13.001], [8.875, 2.53, 14.785], [0.268, 6.322, 17.91]]}, "run_times": ["melt and quench of 2 cells with the learned potential PET-MAD, 64 runs (164 atoms): 2,525 to 8,018 s each on 4 vCPUs (AMD EPYC, Intel Xeon).", "r²SCAN relaxation in VASP, 128 runs (164 atoms): 1,011 to 12,956 s each on 16 vCPUs (AMD EPYC, Intel Xeon).", "HSE06 single point in VASP, 4 runs (164 atoms): 1,352 to 2,880 s each on 16 vCPUs (AMD EPYC)."]}